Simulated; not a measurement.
{"formula": "CaAl2Sb2O7", "space_group": "R32", "property": "Seebeck coefficient against doping and temperature", "of": {"carriers": "electrons"}, "method": {"name": "Boltzmann equation at a constant relaxation time, on HSE06's bands with spin–orbit coupling, as our own script fitted them to its levels and r²SCAN's", "program": "The DFT code and BoltzTraP2 26.3.1", "known_error": "In our only tests with gaps over 1 eV in r²SCAN, on three oxides and TiCoSb, whose gaps reach 2.2 eV, it fell short of all 14 measured coefficients, typically by a third."}, "notes": ["BoltzTraP2 interpolated the bands from 160 k-points that symmetry leaves distinct, and misses further points near the edges by about 1 meV.", "Each mass is that of one parabolic band with as many electrons and the same conductivity or Seebeck coefficient.", "While one sign of carrier conducts, the coefficient depends on how the relaxation time changes with energy, and not on its length. The second set of values has scattering in proportion to the density of states, which in doped crystals missed measurements by more, nearly always falling short, and sometimes had the wrong sign.", "The highest power factor is sought among the dopings of 10¹⁷ to 10²¹ per cm³ that give the coefficient the carriers' own sign, and leave the Fermi level within 0.5 eV of the gap.", "Doping only moves the Fermi level in the static crystal's bands, which is crude at 10²¹ per cm³. Phonon drag and polarons are left out, and whether the crystal can be so doped or so heated isn't calculated.", "The remaining notes are on the crystal's structure and ground state.", "The gap in r²SCAN is typically 20 to 30% too narrow, by our tests."], "caution": "Some of these results are doubtful; see the notes after them.", "values": {"net_doping_per_cm3": [1e+18, 1e+19, 1e+20, 1e+21], "seebeck_coefficient_microvolt_per_K": {"300 K": [-608, -409, -211, -44], "600 K": [-667, -469, -271, -84], "900 K": [-702, -504, -306, -113]}, "seebeck_coefficient_with_scattering_by_density_of_states_microvolt_per_K": {"300 K": [-600, -402, -206, -38], "600 K": [-659, -461, -263, -74], "900 K": [-691, -493, -294, -99]}, "seebeck_coefficient_by_axis_microvolt_per_K": {"a": {"300 K": [-608, -409, -211, -44], "600 K": [-667, -469, -270, -84], "900 K": [-702, -504, -305, -112]}, "c": {"300 K": [-609, -411, -214, -54], "600 K": [-681, -484, -287, -114], "900 K": [-749, -551, -355, -191]}}, "conductivity_over_relaxation_time_1e18_per_ohm_m_s": {"300 K": [0.033, 0.33, 3.3, 30], "600 K": [0.032, 0.32, 3.2, 30], "900 K": [0.031, 0.31, 3.1, 29]}, "conductivity_over_relaxation_time_by_axis_1e18_per_ohm_m_s": {"a": {"300 K": [0.05, 0.5, 4.9, 46], "600 K": [0.048, 0.48, 4.8, 44], "900 K": [0.046, 0.46, 4.6, 43]}, "c": {"300 K": [0.00032, 0.0032, 0.031, 0.33], "600 K": [0.00032, 0.0032, 0.032, 0.35], "900 K": [0.00035, 0.0035, 0.036, 0.41]}}, "fermi_level_above_the_conduction_band_bottom_eV": {"300 K": [-0.13, -0.07, 0.0, 0.16], "600 K": [-0.3, -0.18, -0.05, 0.15], "900 K": [-0.48, -0.3, -0.11, 0.14]}, "conductivity_mass_in_electron_masses": {"300 K": [0.85, 0.85, 0.85, 0.93], "600 K": [0.88, 0.88, 0.89, 0.95], "900 K": [0.92, 0.92, 0.92, 0.99]}, "seebeck_mass_in_electron_masses": {"300 K": [2.4, 2.4, 2.3, 1.5], "600 K": [1.9, 1.9, 1.9, 1.5], "900 K": [1.7, 1.7, 1.6, 1.4]}, "highest_power_factor_over_relaxation_time_1e10_W_per_m_K2_s": {"300 K": 16, "600 K": 30, "900 K": 42}, "doping_at_that_power_factor_per_cm3": {"300 K": 2e+20, "600 K": 3e+20, "900 K": 5e+20}, "seebeck_coefficient_at_that_power_factor_microvolt_per_K": {"300 K": -169, "600 K": -169, "900 K": -172}, "gap_of_these_bands_eV": 4.3}, "structure": {"cell": {"a": 5.271, "c": 22.7}, "sites": [["Ca", "3a", 0, 0, 0], ["Al", "6c", 0, 0, 0.4239], ["Sb", "6c", 0, 0, 0.2221], ["O", "3b", 0, 0, 0.5], ["O", "18f", -0.0004, 0.6311, 0.0654]], "relaxed_in": "r²SCAN", "starting_structure": "a calculated one, made by putting other elements into a structure from the Materials Project or the Crystallography Open Database and relaxing it with the learned potential PET-OMat"}, "ground_state": {"method": "r²SCAN", "program": "dft", "energy_above_hull_meV_per_atom": 54, "magnetic_order": "none"}, "notes_on_the_results": {"notes": ["The bands are r²SCAN's, corrected by a fit to HSE06's own levels at 44 k-points. Near the edges the fit misses a point that is left out of it by about 3 meV, on average.", "The bands have a gap of 4.30 eV, against a gap of 3.66 eV in r²SCAN with spin–orbit coupling.", "Within 0.3 eV of their bottom, the conduction bands have minima at a point near k = (0.33, 0.35, 0.2) (2 valleys). Here k is in the reciprocal axes of the conventional cell. Valleys with a barrier of under 15 meV between them count as one.", "The values without an axis are for grains of all orientations side by side. It can conduct under 5% as well along c as it does at best, so the coefficient there is of little use."]}, "run_times": {"this_property": ["r²SCAN+SOC single point with band energies, 3 runs (12 atoms, 49 k-points): from 23 s (bands at 68 k-points) to 67 s (bands at 113 k-points) on 16 vCPUs (Intel Xeon), summing to 1.9 min.", "r²SCAN+SOC single point with band energies, 2 runs (12 atoms, 49 k-points): 19 s (bands at 4 k-points) and 21 s (bands at 5 k-points) on 4 vCPUs (Intel Xeon).", "Gaussian-process model of a hybrid's correction to the bands, 3 runs: 2 s each on 4 vCPUs (AMD EPYC), summing to 6 s.", "HSE06+SOC single point with band energies, 2 runs (12 atoms, 25 k-points, light settings): 4.9 min (bands at 17 k-points) and 7.1 min (bands at 22 k-points) on 16 vCPUs (Intel Xeon).", "BoltzTraP2, band interpolation and Boltzmann transport (12 atoms, 10 bands, 160 irreducible k-points): 7 s on 4 vCPUs (AMD EPYC).", "BoltzTraP2, band interpolation and search for valleys (12 atoms, 10 bands, 160 irreducible k-points): 4 s on 4 vCPUs (AMD EPYC).", "Together these used 3.8 vCPU-hours."]}}